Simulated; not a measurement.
{"formula": "As2S5", "space_group": "Fdd2", "property": "spin–orbit splittings at the band edges", "method": {"name": "r²SCAN with spin–orbit coupling", "program": "dft", "known_error": "In our tests on 11 semiconductors with no atom heavier than tellurium, r²SCAN's split-off energies were typically 5% under the measured ones (in Carrier and Wei, arXiv:cond-mat/0403409), while its gaps are usually too narrow, and its spin splittings have had only one test against measurement (Sakano et al., arXiv:1205.3005)."}, "notes": ["The bands, and so the gap, were made self-consistent with spin–orbit coupling, with no atom moved.", "Coordinates of k are in the reciprocal axes of the conventional cell.", "The remaining notes are on the crystal's structure and ground state.", "The gap in r²SCAN+rVV10 is typically 20 to 30% too narrow, by our tests."], "structure": {"cell": {"a": 10.821, "b": 22.809, "c": 6.246}, "sites": [["As", "16b", 0.0808, 0.0623, 0], ["S", "8a", 0, 0, 0.2463], ["S", "16b", 0.0248, 0.1499, 0.1474], ["S", "16b", 0.0818, 0.4423, 0.2498]], "relaxed_in": "r²SCAN+rVV10", "starting_structure": "a calculated one from the Open Quantum Materials Database"}, "values": {"r²SCAN_gap_without_the_coupling_eV": 2.31, "r²SCAN_gap_with_the_coupling_eV": 2.31, "valence_top_at": "near k = (0.49, 0.45, 0.5)", "conduction_bottom_at": "near k = (0.97, 0.99, 0.22)", "valence_spin_splitting_meV": 2, "valence_spin_splitting_coefficient_α_eV_Å": 0.06, "conduction_spin_splitting_meV": 2}, "measured": ["Measured on As2S5 (amorphous): optical gap 2.2 eV (optical absorption edge)."], "ground_state": {"method": "r²SCAN+rVV10", "program": "dft", "energy_above_hull_meV_per_atom": 65, "magnetic_order": "none"}, "notes_on_the_results": {"notes": ["Without the coupling, neither edge is a threefold level that lies clear of the other bands, so no split-off energy is given.", "Spins at the valence edge: the band's two branches lie 1.6 meV apart. The edge lies 0.016 Å⁻¹ from the zone-boundary point k = (0.5, 0.5, 0.5), where time reversal makes them meet, and under 1 meV higher than the band there. Near that point they part by 2αk, with a linear coefficient α of 0.06 eV Å roughly along [1 1 −2] and next to nothing across it. The spins keep mostly to one axis, roughly along [1 3 3]. Their component along it makes up 95% of their squared length, with each direction of k weighted by its splitting squared. The points that are equivalent to it, or nearly, have other axes, and over them all the share is 83%.", "Spins at the conduction edge: the band's two branches lie 1.8 meV apart. The edge is a valley away from the k-points at which time reversal makes them meet, so it has no Rashba coefficient."]}, "run_times": {"this_property": ["r²SCAN single point, 2 runs (14 atoms): 7 s (30 k-points) and 28 s (96 k-points) on 4 vCPUs (AMD EPYC).", "r²SCAN single point with band energies (14 atoms, 30 k-points, bands at 43 k-points): 20 s on 16 vCPUs (AMD EPYC).", "r²SCAN single point with band energies (14 atoms, 30 k-points, bands at 33 k-points): 39 s on 4 vCPUs (AMD EPYC).", "r²SCAN+SOC single point with band energies (14 atoms, 30 k-points, with a search for the band edges): 3.7 min on 16 vCPUs (AMD EPYC).", "Together these used 69 vCPU-minutes."]}}